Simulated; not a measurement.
{"formula": "Rb2MnSnSe4", "space_group": "Fddd", "property": "Bader charges", "method": {"name": "r²SCAN+rVV10, with Bader's analysis of the density", "program": "our DFT code", "known_error": "In our tests on over 100 crystals, our DFT code's and VASP's mean charges of an element differed by 0.01 e in the median, and by about 0.3 e at most, in perchlorates, where our DFT code's match a calculation with all the electrons."}, "notes": ["A Bader charge is not an oxidation state: in a salt it's usually smaller, and in an alloy it also counts how the atoms share the space.", "Our own script averages the atoms' charges, and gives any maximum of the density on a bond between two like atoms of a non-metal or metalloid to those atoms.", "The values leave out spin–orbit coupling.", "The remaining notes are on the crystal's structure and ground state.", "Without a U, the gap in r²SCAN+rVV10 of a compound with moments on an open d shell can be several times too narrow.", "r²SCAN+rVV10 can choose the wrong magnetic order, or give one to a crystal that really has none."], "values": {"mean_charges_e": {"Rb": 0.83, "Mn": 1.07, "Sn": 1.18, "Se": -0.98}, "mean_basin_volumes_Å3": {"Rb": 30.3, "Mn": 15.5, "Sn": 20.4, "Se": 40.9}}, "structure": {"origin_choice": 2, "cell": {"a": 6.283, "b": 14.004, "c": 23.646}, "sites": [["Rb", "16g", 0.125, 0.125, 0.4424], ["Mn", "8a", 0.125, 0.125, 0.125], ["Sn", "8b", 0.125, 0.125, 0.625], ["Se", "32h", 0.1197, 0.2732, 0.9348]], "relaxed_in": "r²SCAN+rVV10", "starting_structure": "a calculated one, made by putting other elements into a structure from the Materials Project or the Crystallography Open Database and relaxing it with the learned potential PET-OMat"}, "ground_state": {"method": "r²SCAN+rVV10", "program": "our DFT code", "energy_above_hull_meV_per_atom": 27, "magnetic_order": "antiferromagnetic"}, "run_times": {"this_property": ["Our DFT code, r²SCAN+rVV10 single point with Bader charges (32 atoms, 48 k-points, spin-polarised): 3.0 min on 16 vCPUs (Intel Xeon)."]}}